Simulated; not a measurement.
{"formula": "Cu2IBr", "space_group": "I-42d", "property": "relaxed structure and formation energy", "method": {"name": "r²SCAN+rVV10", "program": "dft"}, "notes": ["A learned potential took the relaxation's first steps, and DFT finished it. No distortion of lower symmetry was looked for, except any that an order of spins or orbitals brings, so the crystal may be unstable against one.", "The values with spin–orbit coupling rest on a further run, with no atom moved. All the others leave it out.", "The hull is built from a list of measured and predicted phases of these elements, in the same method. Most of those were relaxed by a learned potential and then loosely by DFT, which in a few left the potential's cell as it was.", "In our tests the cohesive energies of 22 transition metals missed by 0.4 eV per atom on average, and a compound carries its elements' errors in proportion.", "The formation energy is relative to fcc Cu, solid I₂ and solid Br₂.", "r²SCAN binds monovalent Cu in halides too weakly against divalent Cu and the metal, by 0.3 to 0.5 eV for each Cu atom in our tests against measurement. So it makes the real CuCl, CuBr and CuI unstable, and halides with less Cu too stable.", "r²SCAN+rVV10 puts Cu's and Ag's filled d levels too high, so such a compound's gap is typically 1 to 2 eV too narrow, and can close."], "values": {"formation_energy_eV_per_atom": -0.231, "energy_above_hull_meV_per_atom": 44, "cohesive_energy_eV_per_atom": 3.03, "band_gap_eV": 1.29, "gap_is_direct": true, "least_direct_gap_eV": 1.29, "density_g_per_cm3": 5.68, "volume_Å3_per_atom": 24.41, "magnetic_order": "none", "formation_energy_with_spin_orbit_eV_per_atom": -0.221, "band_gap_with_spin_orbit_eV": 1.21, "least_direct_gap_with_spin_orbit_eV": 1.21, "dimensions_of_bonding": 3, "is_polar": false, "nearest_neighbours_Å": {"Cu–Br": 2.46, "Cu–I": 2.57}, "neighbours": {"Cu": "2 Br at 2.46 Å and 2 I at 2.57 Å [CuBr₂I₂ tetrahedron, angles 106 to 113°]", "I": "4 Cu at 2.57 Å", "Br": "4 Cu at 2.46 Å"}, "shortest_distances_of_other_pairs_Å": {"Cu–Cu": 3.96}, "lowest_mixture_of_other_formulas": [{"formula": "Cu4I5", "space_group": "I-4", "share_of_atoms": 0.45, "formation_energy_eV_per_atom": -0.215, "structure_is_from": "OQMD"}, {"formula": "Cu3Br4", "space_group": "P-43m", "share_of_atoms": 0.438, "formation_energy_eV_per_atom": -0.405, "structure_is_from": "OQMD"}, {"formula": "Cu", "share_of_atoms": 0.113}], "energy_above_that_mixture_meV_per_atom": 44}, "structure": {"cell": {"a": 5.783, "c": 11.678}, "sites": [["Cu", "8d", 0.2667, 0.25, 0.125], ["I", "4a", 0, 0, 0], ["Br", "4b", 0, 0, 0.5]], "relaxed_in": "r²SCAN+rVV10", "before_relaxation": {"source": "a calculated one from the Alexandria database", "space_group": "I-42d", "cell": {"a": 5.884, "c": 11.836}, "sites": [["Cu", "8d", 0.2634, 0.25, 0.125], ["I", "4a", 0, 0, 0], ["Br", "4b", 0, 0, 0.5]]}}, "notes_on_the_results": {"notes": ["Through its 2 I and 2 Br, Cu shares corners with 12 Cu (Cu–Br/I–Cu 107 to 111°).", "Another structure of this formula, one from the Materials Project in space group R-3m, lies 167 meV per atom above the crystal.", "No lower state came from starting with parallel or opposed spins.", "The band gap is direct, at Γ."], "on_the_method": {"known_error": "On compounds with a large volume per atom in our tests, it missed measured formation enthalpies by 0.06 eV per atom and volumes by 1.7% on average. Its competing phases and elements may have used any of our builds. Put on one zero, their energies agreed within 0.13 meV per atom in nine of ten, but about one magnetic run in fifty ended in another state."}}, "run_times": {"relaxation_and_ground_state": ["The learned potential PET-MAD, first guess at the structure, which DFT may not use (8 atoms): 9 s on 4 vCPUs (AMD EPYC).", "r²SCAN+rVV10 single point, 5 runs (8 atoms): from 9 s (32 k-points, spin-polarised, light settings) to 20 s (200 k-points) on 4 vCPUs (Intel Xeon), summing to 65 s.", "r²SCAN+rVV10 relaxation (8 atoms, 75 k-points, 5 steps): 25 s on 4 vCPUs (Intel Xeon).", "r²SCAN+rVV10 single point with band energies, 2 runs (8 atoms, 75 k-points): 8 s (bands at 3 k-points) and 25 s (bands at 49 k-points) on 4 vCPUs (Intel Xeon).", "r²SCAN+rVV10+SOC single point with band energies (8 atoms, 32 k-points, bands at 8 k-points): 32 s on 4 vCPUs (Intel Xeon).", "Together these used 11 vCPU-minutes."]}}